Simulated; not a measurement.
{"material": "amorphous B₂Hf₂O₇ on InP", "family": "amorphous insulators on silicon, germanium and other cubic channels", "design": {"channel": "InP", "host": "Hf", "guest": "B", "share": 0.5, "nitrogen": 0}, "what": "one periodic stack of amorphous B₂Hf₂O₇ and InP(001), with two interfaces", "formula": "Hf28In48B28O110P40", "method": "A stack is periodic, with two abrupt interfaces on InP(001), and has no native oxide, interlayer, hydrogen or fixed charge. Both of the channel's faces end in In. The insulator has just enough extra anions to take the electrons of the faces' cut bonds. The insulator was melted and quenched between the faces by the learned potential PET-MAD, with every mass set to 25 u, under restraints that keep the channel whole, its back bonds free of anions, the anions apart and the film unpolarised. Then r²SCAN relaxed it for up to about eight steps at one k-point, with the channel's inner planes held, and lined up the two sides by the potentials at their atoms. The insulator's edges are medians over 6 cells of the glass alone, which PET-MAD quenched and r²SCAN relaxed. They are from PBE0 with 1/ε∞ of exact exchange, in one snapshot of PET-MAD's zero-point and 300 K vibrations. The channel's edges are HSE06's at r²SCAN's lattice, with the valence edge raised as spin–orbit coupling raises r²SCAN's. The code is our DFT code, but for the channel's lattice and spin–orbit shift and the glass's ε∞, which are VASP's.", "check_against_measurements": {"summary": "This method failed its check, against internal photoemission from one group on 12 channels and photoemission from seven groups on silicon. Between channels, a change in the insulator's conduction edge over the channel's valence edge was 0.68 eV off (root mean square), where 0.5 was allowed and predicting no change gives 0.70. A change of insulator was 0.69 eV off for electrons, against 0.64, and 0.87 for holes, against 0.92. Without silica, both were about twice as far off as predicting no change. Against internal photoemission, the conduction edges of insulators other than silica lay 0.5 eV too low on silicon, on average, and 0.5 eV too high on germanium. Barriers for holes were 0.7 eV too high on average, and Al₂O₃'s and HfO₂'s on silicon 0.9 to 2.3 eV too high. Nine of the alloy channels weren't compared, SiGe among them. The channel's gap, which the barrier for electrons subtracts, is unchecked, as are the density, the permittivity and the bonds.", "properties": {}}, "caveats": ["The potential feels no long-range field, and it sets where the ions near the interface end up, and so the interface's dipole. Melting eight pairs again in r²SCAN moved their mean barriers by up to 0.7 eV, and the standard errors leave that out.", "A stack has a gap if r²SCAN gives it over 0.3 eV at its one k-point. The others are averaged in, and the mean is unsound if they are the majority.", "By our own rule, a cell is partly crystallised if its cations' strongest Bragg peak is over half a perfect crystal's. Glassy ones have 0.15 to 0.4 of it, and some lie between.", "The hybrid's gaps of these glasses can miss those of real films by about 2 eV either way. Silica's is 9.9 eV against a measured 8.9 (Afanas'ev and Stesmans, 2000)."], "this_stack": {"electron_barrier_ev": 3.557, "hole_barrier_ev": 2.437, "r2scan_gap_at_one_k_point_ev": 1.787}, "mean_of_all_stacks": {"electron_barrier_ev": 3.438, "hole_barrier_ev": 2.556, "percent_with_a_gap": 90.0}, "partly_crystallised": false, "strongest_bragg_peak_of_the_cations": 0.142, "mean_atom_of_the_channel_faces": {"bonds_to_insulator_anions": 2.812, "bonds_to_insulator_cations": 0.125, "bonds_along_the_face": 0.0, "share_with_under_four_bonds": 0.0}, "largest_force_left_ev_angstrom": 0.221, "quench_ps": 14.1, "structure_from_learned_potential": {"lattice_angstrom": [[11.81, 0.0, 0.0], [0.0, 11.81, 0.0], [0.0, 0.0, 31.915]], "sites_fractional": [["In", 0.0029, 0.0084, 0.4721], ["In", 0.2366, 0.2357, 0.4579], ["In", 0.9665, 0.5003, 0.4649], ["In", 0.2492, 0.7315, 0.4752], ["In", 0.4925, 0.9927, 0.4546], ["In", 0.7626, 0.2766, 0.46], ["In", 0.5032, 0.5036, 0.4531], ["In", 0.7407, 0.7482, 0.4658], ["P", 0.1141, 0.3808, 0.4206], ["P", 0.3728, 0.1252, 0.4132], ["P", 0.1281, 0.8705, 0.4256], ["P", 0.3651, 0.6312, 0.4166], ["P", 0.6308, 0.3793, 0.411], ["P", 0.8793, 0.1269, 0.421], ["P", 0.6282, 0.8709, 0.4142], ["P", 0.8687, 0.6307, 0.4149], ["In", 0.9995, 0.2506, 0.3714], ["In", 0.2444, 0.9904, 0.3719], ["In", 0.0045, 0.7544, 0.3731], ["In", 0.245, 0.4981, 0.3716], ["In", 0.501, 0.2514, 0.369], ["In", 0.7545, 0.0032, 0.3713], ["In", 0.4974, 0.7492, 0.3697], ["In", 0.755, 0.5051, 0.3676], ["P", 0.125, 0.125, 0.3238], ["P", 0.375, 0.375, 0.3238], ["P", 0.125, 0.625, 0.3238], ["P", 0.375, 0.875, 0.3238], ["P", 0.625, 0.125, 0.3238], ["P", 0.875, 0.375, 0.3238], ["P", 0.625, 0.625, 0.3238], ["P", 0.875, 0.875, 0.3238], ["In", 0.0, 0.0, 0.2775], ["In", 0.25, 0.25, 0.2775], ["In", 0.0, 0.5, 0.2775], ["In", 0.25, 0.75, 0.2775], ["In", 0.5, 0.0, 0.2775], ["In", 0.75, 0.25, 0.2775], ["In", 0.5, 0.5, 0.2775], ["In", 0.75, 0.75, 0.2775], ["P", 0.125, 0.375, 0.2313], ["P", 0.375, 0.125, 0.2313], ["P", 0.125, 0.875, 0.2313], ["P", 0.375, 0.625, 0.2313], ["P", 0.625, 0.375, 0.2313], ["P", 0.875, 0.125, 0.2313], ["P", 0.625, 0.875, 0.2313], ["P", 0.875, 0.625, 0.2313], ["In", 0.0, 0.25, 0.185], ["In", 0.25, 0.0, 0.185], ["In", 0.0, 0.75, 0.185], ["In", 0.25, 0.5, 0.185], ["In", 0.5, 0.25, 0.185], ["In", 0.75, 0.0, 0.185], ["In", 0.5, 0.75, 0.185], ["In", 0.75, 0.5, 0.185], ["P", 0.125, 0.125, 0.1388], ["P", 0.375, 0.375, 0.1388], ["P", 0.125, 0.625, 0.1388], ["P", 0.375, 0.875, 0.1388], ["P", 0.625, 0.125, 0.1388], ["P", 0.875, 0.375, 0.1388], ["P", 0.625, 0.625, 0.1388], ["P", 0.875, 0.875, 0.1388], ["In", 0.0115, 0.9894, 0.0921], ["In", 0.257, 0.2444, 0.0942], ["In", 0.0011, 0.4991, 0.0954], ["In", 0.2508, 0.7561, 0.0906], ["In", 0.4987, 0.0001, 0.0926], ["In", 0.7568, 0.2458, 0.0942], ["In", 0.5026, 0.5007, 0.0931], ["In", 0.7541, 0.7468, 0.0923], ["P", 0.133, 0.3773, 0.0525], ["P", 0.3827, 0.1309, 0.0452], ["P", 0.1524, 0.8943, 0.0406], ["P", 0.3851, 0.63, 0.0454], ["P", 0.6385, 0.3806, 0.0488], ["P", 0.8877, 0.1232, 0.0501], ["P", 0.6254, 0.8734, 0.0486], ["P", 0.8878, 0.6242, 0.0481], ["In", 0.0371, 0.2353, 0.0083], ["In", 0.2961, 0.0289, 0.981], ["In", 0.0168, 0.7569, 0.0077], ["In", 0.252, 0.5037, 0.007], ["In", 0.5214, 0.253, 0.0049], ["In", 0.7408, 0.0147, 0.0092], ["In", 0.5186, 0.7422, 0.9991], ["In", 0.7851, 0.4787, 0.0044], ["O", 0.8936, 0.862, 0.4818], ["O", 0.3153, 0.8872, 0.7156], ["O", 0.9951, 0.5305, 0.5271], ["O", 0.205, 0.6319, 0.5287], ["O", 0.1313, 0.5428, 0.9163], ["Hf", 0.0767, 0.2716, 0.8327], ["O", 0.4002, 0.1419, 0.9354], ["O", 0.3405, 0.6278, 0.7088], ["O", 0.1132, 0.718, 0.8581], ["O", 0.1773, 0.1656, 0.9654], ["Hf", 0.3006, 0.2721, 0.9273], ["O", 0.8299, 0.9044, 0.8822], ["O", 0.9999, 0.475, 0.602], ["Hf", 0.873, 0.1078, 0.5802], ["B", 0.1639, 0.8036, 0.7718], ["O", 0.1813, 0.0234, 0.6913], ["O", 0.352, 0.1755, 0.7716], ["O", 0.7926, 0.9311, 0.5967], ["O", 0.7887, 0.5396, 0.9421], ["Hf", 0.8105, 0.5568, 0.8763], ["O", 0.5398, 0.3055, 0.9422], ["B", 0.406, 0.8425, 0.5217], ["O", 0.0226, 0.8948, 0.6368], ["O", 0.8126, 0.2855, 0.9165], ["Hf", 0.4201, 0.7703, 0.6893], ["B", 0.4603, 0.208, 0.7597], ["O", 0.5257, 0.7234, 0.7465], ["O", 0.5422, 0.6343, 0.56], ["O", 0.2145, 0.5448, 0.6022], ["Hf", 0.9749, 0.8106, 0.8812], ["Hf", 0.7781, 0.2485, 0.8567], ["Hf", 0.628, 0.6021, 0.6166], ["O", 0.5457, 0.9967, 0.6146], ["Hf", 0.3732, 0.963, 0.6065], ["O", 0.3888, 0.3756, 0.4709], ["O", 0.8722, 0.2669, 0.5682], ["Hf", 0.5476, 0.3957, 0.8907], ["O", 0.2313, 0.9808, 0.5659], ["O", 0.6046, 0.6162, 0.4881], ["O", 0.7176, 0.6945, 0.9097], ["O", 0.6834, 0.7736, 0.6027], ["Hf", 0.6804, 0.7575, 0.7061], ["O", 0.3206, 0.3773, 0.9726], ["Hf", 0.0382, 0.0744, 0.6674], ["O", 0.8442, 0.398, 0.4945], ["Hf", 0.572, 0.1308, 0.9177], ["Hf", 0.3551, 0.5931, 0.5667], ["O", 0.8143, 0.006, 0.9446], ["B", 0.483, 0.8906, 0.9366], ["O", 0.1146, 0.9479, 0.8614], ["O", 0.7467, 0.5102, 0.5862], ["O", 0.6433, 0.2132, 0.4997], ["B", 0.8243, 0.0828, 0.6813], ["O", 0.2974, 0.6318, 0.8518], ["B", 0.0904, 0.6232, 0.9434], ["O", 0.7128, 0.087, 0.5545], ["O", 0.6279, 0.4528, 0.6618], ["O", 0.5131, 0.2984, 0.781], ["O", 0.5412, 0.5459, 0.9166], ["O", 0.3333, 0.1491, 0.598], ["O", 0.9777, 0.1539, 0.8647], ["O", 0.1373, 0.4449, 0.8518], ["O", 0.4783, 0.2324, 0.643], ["B", 0.7176, 0.6328, 0.9469], ["O", 0.1524, 0.9158, 0.7872], ["O", 0.626, 0.79, 0.5213], ["O", 0.01, 0.7052, 0.9354], ["Hf", 0.0727, 0.6234, 0.573], ["O", 0.5118, 0.1526, 0.7289], ["Hf", 0.4638, 0.4035, 0.6583], ["B", 0.048, 0.7809, 0.6283], ["Hf", 0.5509, 0.0543, 0.6799], ["O", 0.9671, 0.1906, 0.949], ["O", 0.5298, 0.9677, 0.9111], ["B", 0.9163, 0.7821, 0.5128], ["B", 0.7201, 0.4924, 0.6861], ["O", 0.8898, 0.8793, 0.9919], ["O", 0.067, 0.2419, 0.675], ["O", 0.1357, 0.6244, 0.983], ["O", 0.9834, 0.6898, 0.626], ["B", 0.6488, 0.1149, 0.5193], ["O", 0.381, 0.4494, 0.5395], ["B", 0.6202, 0.3397, 0.784], ["Hf", 0.5587, 0.6827, 0.8814], ["O", 0.312, 0.3307, 0.6325], ["O", 0.6292, 0.1241, 0.9774], ["O", 0.4548, 0.5296, 0.6178], ["Hf", 0.1915, 0.1622, 0.5568], ["B", 0.0573, 0.3332, 0.7023], ["B", 0.256, 0.2186, 0.7883], ["O", 0.3816, 0.7307, 0.5251], ["O", 0.7123, 0.0845, 0.6875], ["O", 0.1081, 0.429, 0.6881], ["O", 0.4865, 0.7713, 0.8379], ["O", 0.9101, 0.0544, 0.7078], ["O", 0.4538, 0.8993, 0.5545], ["B", 0.2263, 0.7213, 0.8614], ["O", 0.8416, 0.6965, 0.5163], ["B", 0.9069, 0.9386, 0.9568], ["Hf", 0.414, 0.6995, 0.7903], ["O", 0.2672, 0.7605, 0.7805], ["B", 0.7906, 0.9968, 0.9004], ["O", 0.7918, 0.7589, 0.7532], ["O", 0.913, 0.3185, 0.8215], ["B", 0.6065, 0.5298, 0.8164], ["Hf", 0.1409, 0.4032, 0.627], ["Hf", 0.8598, 0.394, 0.7645], ["Hf", 0.0756, 0.9234, 0.5752], ["B", 0.2144, 0.9171, 0.8856], ["O", 0.7195, 0.2825, 0.7903], ["B", 0.3723, 0.2319, 0.6241], ["O", 0.0129, 0.7866, 0.5382], ["O", 0.5987, 0.2359, 0.8676], ["O", 0.1582, 0.1605, 0.7966], ["O", 0.4228, 0.9082, 0.9732], ["O", 0.7139, 0.4156, 0.8652], ["O", 0.7738, 0.4219, 0.7124], ["Hf", 0.0764, 0.1014, 0.9113], ["Hf", 0.3091, 0.4666, 0.8318], ["B", 0.0739, 0.497, 0.8824], ["O", 0.1351, 0.1281, 0.4964], ["Hf", 0.6333, 0.9227, 0.5657], ["O", 0.5568, 0.6904, 0.6651], ["Hf", 0.9211, 0.7118, 0.7848], ["O", 0.3003, 0.267, 0.5212], ["Hf", 0.8741, 0.4327, 0.5596], ["O", 0.8677, 0.1183, 0.6423], ["O", 0.3724, 0.8914, 0.485], ["O", 0.8974, 0.5442, 0.7849], ["B", 0.761, 0.8437, 0.6238], ["O", 0.9608, 0.487, 0.8833], ["O", 0.9984, 0.3286, 0.7398], ["O", 0.2738, 0.8208, 0.8795], ["O", 0.1262, 0.2932, 0.5809], ["O", 0.073, 0.7424, 0.7591], ["O", 0.9744, 0.8714, 0.8189], ["O", 0.351, 0.5342, 0.7744], ["O", 0.5884, 0.019, 0.5086], ["O", 0.5087, 0.7759, 0.9325], ["O", 0.9643, 0.0168, 0.5375], ["O", 0.3655, 0.8128, 0.6316], ["O", 0.1456, 0.7762, 0.6018], ["B", 0.2872, 0.98, 0.694], ["O", 0.3714, 0.0283, 0.6678], ["O", 0.0029, 0.9419, 0.9329], ["O", 0.3931, 0.4321, 0.7123], ["B", 0.0793, 0.9169, 0.8185], ["O", 0.8916, 0.3443, 0.9832], ["O", 0.6369, 0.4593, 0.7846], ["B", 0.8849, 0.2765, 0.9481], ["O", 0.7445, 0.6038, 0.6794], ["O", 0.1705, 0.235, 0.8868], ["B", 0.5884, 0.6791, 0.524], ["O", 0.2253, 0.9916, 0.9173], ["O", 0.7794, 0.8383, 0.6649], ["O", 0.7312, 0.0847, 0.8839], ["O", 0.2467, 0.3304, 0.8018], ["O", 0.3748, 0.371, 0.8796], ["B", 0.3573, 0.5306, 0.7299], ["O", 0.8869, 0.6932, 0.8501], ["O", 0.6738, 0.6118, 0.8342], ["O", 0.5594, 0.8947, 0.6982], ["O", 0.669, 0.6497, 0.9843], ["O", 0.0592, 0.0876, 0.6014], ["B", 0.3588, 0.3653, 0.5118], ["O", 0.4991, 0.5233, 0.8354]]}, "structure_after_r2scan": {"lattice_angstrom": [[11.81, 0.0, 0.0], [0.0, 11.81, 0.0], [0.0, 0.0, 31.915]], "sites_fractional": [["In", 0.9978, 0.0083, 0.4754], ["In", 0.2313, 0.2453, 0.4565], ["In", 0.9442, 0.5288, 0.4713], ["In", 0.2456, 0.7293, 0.4736], ["In", 0.4914, 0.9967, 0.4534], ["In", 0.7655, 0.2788, 0.4615], ["In", 0.4961, 0.5018, 0.4553], ["In", 0.7403, 0.7512, 0.4626], ["P", 0.1046, 0.3899, 0.422], ["P", 0.3684, 0.1284, 0.4134], ["P", 0.1213, 0.8704, 0.4266], ["P", 0.3617, 0.6273, 0.4156], ["P", 0.6282, 0.3785, 0.4131], ["P", 0.8794, 0.1274, 0.422], ["P", 0.6254, 0.8747, 0.4128], ["P", 0.8639, 0.634, 0.4109], ["In", 0.0012, 0.253, 0.3726], ["In", 0.2429, 0.9892, 0.373], ["In", 0.0056, 0.7556, 0.3721], ["In", 0.2409, 0.4931, 0.3718], ["In", 0.5009, 0.2513, 0.3696], ["In", 0.7557, 0.0053, 0.3714], ["In", 0.4953, 0.7473, 0.3701], ["In", 0.7502, 0.4999, 0.3674], ["P", 0.125, 0.125, 0.3238], ["P", 0.375, 0.375, 0.3238], ["P", 0.125, 0.625, 0.3238], ["P", 0.375, 0.875, 0.3238], ["P", 0.625, 0.125, 0.3238], ["P", 0.875, 0.375, 0.3238], ["P", 0.625, 0.625, 0.3238], ["P", 0.875, 0.875, 0.3238], ["In", 0.0, 0.0, 0.2775], ["In", 0.25, 0.25, 0.2775], ["In", 0.0, 0.5, 0.2775], ["In", 0.25, 0.75, 0.2775], ["In", 0.5, 0.0, 0.2775], ["In", 0.75, 0.25, 0.2775], ["In", 0.5, 0.5, 0.2775], ["In", 0.75, 0.75, 0.2775], ["P", 0.125, 0.375, 0.2313], ["P", 0.375, 0.125, 0.2313], ["P", 0.125, 0.875, 0.2313], ["P", 0.375, 0.625, 0.2313], ["P", 0.625, 0.375, 0.2313], ["P", 0.875, 0.125, 0.2313], ["P", 0.625, 0.875, 0.2313], ["P", 0.875, 0.625, 0.2313], ["In", 0.0, 0.25, 0.185], ["In", 0.25, 0.0, 0.185], ["In", 0.0, 0.75, 0.185], ["In", 0.25, 0.5, 0.185], ["In", 0.5, 0.25, 0.185], ["In", 0.75, 0.0, 0.185], ["In", 0.5, 0.75, 0.185], ["In", 0.75, 0.5, 0.185], ["P", 0.125, 0.125, 0.1388], ["P", 0.375, 0.375, 0.1388], ["P", 0.125, 0.625, 0.1388], ["P", 0.375, 0.875, 0.1388], ["P", 0.625, 0.125, 0.1388], ["P", 0.875, 0.375, 0.1388], ["P", 0.625, 0.625, 0.1388], ["P", 0.875, 0.875, 0.1388], ["In", 0.0082, 0.9916, 0.0912], ["In", 0.2533, 0.2471, 0.0932], ["In", 0.9982, 0.5004, 0.0943], ["In", 0.25, 0.7554, 0.0898], ["In", 0.4947, 0.0021, 0.0918], ["In", 0.7541, 0.2483, 0.0936], ["In", 0.5008, 0.5006, 0.0923], ["In", 0.7516, 0.7477, 0.0914], ["P", 0.1229, 0.3726, 0.05], ["P", 0.3726, 0.128, 0.0432], ["P", 0.1455, 0.8905, 0.0386], ["P", 0.376, 0.6228, 0.043], ["P", 0.6352, 0.3799, 0.0464], ["P", 0.8787, 0.1208, 0.0482], ["P", 0.6159, 0.8683, 0.047], ["P", 0.8803, 0.6208, 0.0453], ["In", 0.0227, 0.2323, 0.0042], ["In", 0.2771, 0.0196, 0.9801], ["In", 0.0085, 0.7539, 0.0049], ["In", 0.236, 0.5022, 0.0036], ["In", 0.5145, 0.2491, 0.0045], ["In", 0.7282, 0.0128, 0.0082], ["In", 0.5081, 0.737, 0.9969], ["In", 0.7772, 0.4778, 0.999], ["O", 0.8834, 0.8624, 0.4876], ["O", 0.271, 0.8414, 0.6927], ["O", 0.0075, 0.523, 0.5309], ["O", 0.207, 0.6587, 0.5345], ["O", 0.1092, 0.5365, 0.9107], ["Hf", 0.0495, 0.2542, 0.8281], ["O", 0.3767, 0.1328, 0.9346], ["O", 0.3184, 0.5879, 0.697], ["O", 0.0776, 0.7008, 0.8496], ["O", 0.157, 0.1537, 0.962], ["Hf", 0.2739, 0.2607, 0.9232], ["O", 0.8032, 0.8962, 0.8795], ["O", 0.0075, 0.4616, 0.6042], ["Hf", 0.8639, 0.1031, 0.5866], ["B", 0.1375, 0.7787, 0.7658], ["O", 0.164, 0.0116, 0.6944], ["O", 0.3281, 0.1478, 0.7733], ["O", 0.7897, 0.9206, 0.5975], ["O", 0.7636, 0.5237, 0.9352], ["Hf", 0.7854, 0.5441, 0.8663], ["O", 0.5143, 0.3016, 0.941], ["B", 0.4102, 0.8314, 0.5141], ["O", 0.0042, 0.8752, 0.6458], ["O", 0.7918, 0.276, 0.9134], ["Hf", 0.3966, 0.7318, 0.6818], ["B", 0.4317, 0.1843, 0.758], ["O", 0.4899, 0.6956, 0.7404], ["O", 0.5468, 0.6281, 0.558], ["O", 0.2187, 0.5365, 0.6024], ["Hf", 0.9481, 0.8038, 0.878], ["Hf", 0.7451, 0.236, 0.8555], ["Hf", 0.6275, 0.5888, 0.6143], ["O", 0.5288, 0.971, 0.6126], ["Hf", 0.3592, 0.927, 0.6003], ["O", 0.3837, 0.3691, 0.4705], ["O", 0.8667, 0.2606, 0.5728], ["Hf", 0.517, 0.386, 0.8884], ["O", 0.2105, 0.9725, 0.5676], ["O", 0.6093, 0.6129, 0.4858], ["O", 0.6904, 0.6769, 0.9028], ["O", 0.6812, 0.7619, 0.6011], ["Hf", 0.6546, 0.7469, 0.7043], ["O", 0.2796, 0.3796, 0.9628], ["Hf", 0.008, 0.0488, 0.6769], ["O", 0.8457, 0.3987, 0.4976], ["Hf", 0.545, 0.1214, 0.9173], ["Hf", 0.3589, 0.6076, 0.5688], ["O", 0.7915, 0.9924, 0.943], ["B", 0.4624, 0.8825, 0.9348], ["O", 0.0922, 0.9296, 0.8574], ["O", 0.7535, 0.5045, 0.5863], ["O", 0.6495, 0.208, 0.5008], ["B", 0.7918, 0.0589, 0.6849], ["O", 0.2607, 0.6144, 0.8412], ["B", 0.0714, 0.6174, 0.9383], ["O", 0.7076, 0.0787, 0.5566], ["O", 0.6298, 0.4345, 0.6601], ["O", 0.488, 0.2741, 0.7782], ["O", 0.4965, 0.5411, 0.9091], ["O", 0.3421, 0.1323, 0.5886], ["O", 0.9601, 0.1322, 0.8605], ["O", 0.1105, 0.4279, 0.8479], ["O", 0.4783, 0.2059, 0.639], ["B", 0.6961, 0.6184, 0.9404], ["O", 0.1339, 0.8879, 0.7844], ["O", 0.6347, 0.7839, 0.5201], ["O", 0.9917, 0.7004, 0.9309], ["Hf", 0.0774, 0.6186, 0.5775], ["O", 0.4746, 0.1329, 0.7246], ["Hf", 0.4682, 0.381, 0.6538], ["B", 0.042, 0.7682, 0.6353], ["Hf", 0.5207, 0.0336, 0.6765], ["O", 0.9477, 0.1801, 0.9449], ["O", 0.5056, 0.9593, 0.9082], ["B", 0.9124, 0.7743, 0.5144], ["B", 0.7159, 0.483, 0.6848], ["O", 0.8784, 0.8758, 0.9914], ["O", 0.0265, 0.2052, 0.6959], ["O", 0.1199, 0.6206, 0.9774], ["O", 0.9887, 0.6697, 0.632], ["B", 0.6502, 0.1093, 0.52], ["O", 0.3711, 0.4681, 0.5341], ["B", 0.5932, 0.32, 0.7807], ["Hf", 0.5298, 0.6773, 0.877], ["O", 0.3192, 0.3126, 0.6249], ["O", 0.6127, 0.1179, 0.9753], ["O", 0.4611, 0.5084, 0.6137], ["Hf", 0.1934, 0.1549, 0.5539], ["B", 0.0434, 0.311, 0.7105], ["B", 0.2288, 0.1922, 0.7863], ["O", 0.3966, 0.7178, 0.5162], ["O", 0.6785, 0.0608, 0.6886], ["O", 0.1077, 0.3847, 0.6875], ["O", 0.4506, 0.7562, 0.8325], ["O", 0.8698, 0.0182, 0.7124], ["O", 0.4491, 0.8924, 0.5476], ["B", 0.1901, 0.7003, 0.8551], ["O", 0.8536, 0.6759, 0.5079], ["B", 0.8872, 0.9293, 0.9549], ["Hf", 0.3825, 0.6738, 0.7861], ["O", 0.2438, 0.7365, 0.7657], ["B", 0.7659, 0.9873, 0.8991], ["O", 0.7613, 0.7412, 0.7532], ["O", 0.8826, 0.3029, 0.8232], ["B", 0.5721, 0.5138, 0.8104], ["Hf", 0.148, 0.3904, 0.6264], ["Hf", 0.8361, 0.3834, 0.7677], ["Hf", 0.055, 0.9179, 0.5824], ["B", 0.189, 0.8959, 0.883], ["O", 0.6943, 0.2661, 0.7874], ["B", 0.377, 0.2113, 0.6169], ["O", 0.9956, 0.7817, 0.545], ["O", 0.5673, 0.2237, 0.8665], ["O", 0.1295, 0.1365, 0.7934], ["O", 0.4063, 0.9002, 0.972], ["O", 0.6804, 0.4034, 0.8615], ["O", 0.7738, 0.4186, 0.7123], ["Hf", 0.0561, 0.0878, 0.9078], ["Hf", 0.2806, 0.4447, 0.825], ["B", 0.0497, 0.4873, 0.8779], ["O", 0.1371, 0.1264, 0.4939], ["Hf", 0.6293, 0.915, 0.5646], ["O", 0.5457, 0.6741, 0.661], ["Hf", 0.8923, 0.7012, 0.7844], ["O", 0.2811, 0.2825, 0.5228], ["Hf", 0.8807, 0.4235, 0.5621], ["O", 0.8391, 0.107, 0.6487], ["O", 0.3718, 0.8835, 0.4787], ["O", 0.8526, 0.5311, 0.7954], ["B", 0.7509, 0.8344, 0.624], ["O", 0.9367, 0.4833, 0.879], ["O", 0.9924, 0.34, 0.7495], ["O", 0.239, 0.7937, 0.877], ["O", 0.1194, 0.2648, 0.5878], ["O", 0.0415, 0.7219, 0.7557], ["O", 0.9493, 0.8619, 0.8143], ["O", 0.3181, 0.5076, 0.7658], ["O", 0.5899, 0.0146, 0.5075], ["O", 0.4895, 0.7687, 0.9298], ["O", 0.9669, 0.0245, 0.541], ["O", 0.3687, 0.7603, 0.6145], ["O", 0.1382, 0.7769, 0.6081], ["B", 0.2558, 0.9516, 0.6842], ["O", 0.3419, 0.001, 0.6586], ["O", 0.9793, 0.9309, 0.929], ["O", 0.3912, 0.404, 0.7071], ["B", 0.0577, 0.8988, 0.8146], ["O", 0.882, 0.3403, 0.9777], ["O", 0.6079, 0.4397, 0.78], ["B", 0.8684, 0.2683, 0.9438], ["O", 0.7324, 0.5957, 0.6779], ["O", 0.1485, 0.2189, 0.8818], ["B", 0.5929, 0.6737, 0.5221], ["O", 0.2044, 0.9718, 0.9138], ["O", 0.7556, 0.8317, 0.6658], ["O", 0.706, 0.0755, 0.8832], ["O", 0.2187, 0.3066, 0.7973], ["O", 0.3493, 0.3537, 0.8736], ["B", 0.339, 0.4987, 0.7226], ["O", 0.8519, 0.6937, 0.8477], ["O", 0.6365, 0.5971, 0.8284], ["O", 0.5231, 0.8722, 0.6953], ["O", 0.6528, 0.6402, 0.9785], ["O", 0.0283, 0.0687, 0.6126], ["B", 0.3473, 0.3751, 0.5114], ["O", 0.4615, 0.5083, 0.8261]]}, "definitions": "The barrier for holes is the channel's valence edge less the insulator's, and that for electrons is the insulator's conduction edge less the channel's. By our own rule, the glass's valence edge passes over one filled level for every 20 anions, which in oxides usually puts it 0.2 to 0.7 eV under the highest, and with nitrogen can put it further. Its conduction edge passes over up to as many empty levels that are spread over fewer than ten atoms.", "run_times": ["r²SCAN and HSE06 on the channel's crystal in our DFT code (8 atoms): 28 s on 16 vCPUs (AMD EPYC).", "melt, quench and vibrations of the glass with PET-MAD, 6 runs (110 atoms): 899 to 1,088 s each on 4 vCPUs (Intel Xeon).", "r²SCAN relaxation of the glass in our DFT code, 6 runs (110 atoms): 247 to 1,365 s each on 16 vCPUs (AMD EPYC, Intel Xeon).", "levels of the glass in our DFT code, once with HSE06 and twice with dielectric-dependent PBE0, 6 runs (110 atoms): 320 to 625 s each on 16 vCPUs (AMD EPYC, Intel Xeon).", "melt and quench of the insulator on the channel with PET-MAD, 10 runs (254 atoms): 606 to 1,537 s each on 16 vCPUs (AMD EPYC, Intel Xeon).", "r²SCAN relaxation of the stack in our DFT code, 10 runs (254 atoms): 384 to 1,019 s each on 16 vCPUs (Intel Xeon)."]}